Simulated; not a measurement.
{"formula": "C16H17ClN2O3", "space_group": "P-1", "property": "relaxed structure and formation energy", "method": {"name": "r²SCAN+rVV10", "program": "dft", "known_error": "On molecular and organic crystals with hydrogen in our tests, none with a Hubbard U, it put 14 formation energies 0.1 eV per atom below their measured enthalpies, and made volumes 5% too small, on average. Its competing phases and elements may have used any of our builds. Put on one zero, their energies agreed within 0.13 meV per atom in nine of ten, but about one magnetic run in fifty ended in another state."}, "notes": ["The hull is built from a list of measured and predicted phases of these elements, in the same method. Most of those were relaxed by a learned potential and then loosely by DFT, which in a few left the potential's cell as it was.", "The formation energy leaves out zero-point energy, which matters with so much hydrogen, and in our tests those of compounds rich in N–H bonds lay 0.06 to 0.19 eV per atom below their measured enthalpies.", "The cohesive energy is relative to free atoms, and not to free molecules.", "An organic compound can lie far above the hull and still keep, since its bonds change only over high barriers.", "The groups are judged by their atoms' distances, and leave out bonds to metals.", "A label such as C1 counts that element's sites, in the structure's order.", "The formation energy is relative to graphite, H₂ molecules, O₂ molecules, N₂ molecules and Cl₂ molecules.", "Our list of phases has no other structure of this formula, so none was compared.", "In a crystal of molecules, the gap in r²SCAN+rVV10 was typically 35 to 45% narrower than by G₀W₀ in our tests."], "structure": {"cell": {"a": 7.117, "b": 8.1, "c": 12.804, "alpha": 87.96, "beta": 80.44, "gamma": 76.37}, "sites": [["C", "2i", 0.0243, 0.2381, 0.4732], ["C", "2i", 0.0302, 0.6164, 0.3574], ["C", "2i", 0.0485, 0.4575, 0.7251], ["C", "2i", 0.0724, 0.0821, 0.3083], ["C", "2i", 0.0962, 0.3056, 0.5541], ["C", "2i", 0.179, 0.7516, 0.5133], ["C", "2i", 0.2317, 0.6032, 0.3463], ["C", "2i", 0.2729, 0.1632, 0.0216], ["C", "2i", 0.3032, 0.6716, 0.4253], ["C", "2i", 0.314, 0.1576, 0.9117], ["C", "2i", 0.3219, 0.6544, 0.9139], ["C", "2i", 0.3571, 0.1391, 0.3794], ["C", "2i", 0.3931, 0.2267, 0.0761], ["C", "2i", 0.406, 0.7275, 0.0883], ["C", "2i", 0.4452, 0.7193, 0.9778], ["C", "2i", 0.4726, 0.2127, 0.8559], ["H", "2i", 0.0107, 0.978, 0.345], ["H", "2i", 0.0412, 0.8297, 0.7275], ["H", "2i", 0.0791, 0.5665, 0.9177], ["H", "2i", 0.1325, 0.5999, 0.0436], ["H", "2i", 0.1483, 0.1193, 0.0628], ["H", "2i", 0.1918, 0.0287, 0.2453], ["H", "2i", 0.2504, 0.3011, 0.5476], ["H", "2i", 0.2405, 0.8019, 0.5735], ["H", "2i", 0.272, 0.5415, 0.7511], ["H", "2i", 0.2825, 0.6856, 0.133], ["H", "2i", 0.3295, 0.5359, 0.2793], ["H", "2i", 0.3619, 0.2373, 0.1615], ["H", "2i", 0.401, 0.2582, 0.387], ["H", "2i", 0.4081, 0.052, 0.442], ["H", "2i", 0.4316, 0.0834, 0.3032], ["H", "2i", 0.4597, 0.6597, 0.4187], ["H", "2i", 0.5001, 0.2096, 0.7702], ["O", "2i", 0.047, 0.5007, 0.1862], ["O", "2i", 0.2283, 0.4761, 0.6961], ["O", "2i", 0.366, 0.6472, 0.8152], ["N", "2i", 0.1473, 0.1689, 0.3834], ["N", "2i", 0.1641, 0.6062, 0.9638], ["Cl", "2i", 0.1651, 0.078, 0.8423]], "relaxed_in": "r²SCAN+rVV10", "before_relaxation": {"source": "a measured one from the Crystallography Open Database", "space_group": "P-1", "cell": {"a": 7.173, "b": 8.369, "c": 12.997, "alpha": 88.64, "beta": 80.88, "gamma": 77.46}, "sites": [["C", "2i", 0.0183, 0.2439, 0.4781], ["C", "2i", 0.0304, 0.615, 0.3558], ["C", "2i", 0.0494, 0.4558, 0.7265], ["C", "2i", 0.0637, 0.0885, 0.3156], ["C", "2i", 0.0913, 0.31, 0.5571], ["C", "2i", 0.1812, 0.7446, 0.5096], ["C", "2i", 0.2289, 0.6016, 0.3454], ["C", "2i", 0.2764, 0.1632, 0.0201], ["C", "2i", 0.3018, 0.6664, 0.4233], ["C", "2i", 0.3172, 0.154, 0.9125], ["C", "2i", 0.324, 0.6529, 0.9153], ["C", "2i", 0.3474, 0.145, 0.385], ["C", "2i", 0.3945, 0.2281, 0.0737], ["C", "2i", 0.4073, 0.7307, 0.0864], ["C", "2i", 0.446, 0.7198, 0.979], ["C", "2i", 0.4748, 0.2066, 0.8589], ["H", "2i", 0.0152, 0.9963, 0.3526], ["H", "2i", 0.0495, 0.8241, 0.7118], ["H", "2i", 0.079, 0.5682, 0.9245], ["H", "2i", 0.134, 0.6084, 0.0316], ["H", "2i", 0.158, 0.116, 0.061], ["H", "2i", 0.182, 0.0485, 0.2588], ["H", "2i", 0.2399, 0.3085, 0.555], ["H", "2i", 0.2596, 0.7881, 0.5591], ["H", "2i", 0.2683, 0.5339, 0.7443], ["H", "2i", 0.2981, 0.7012, 0.1278], ["H", "2i", 0.3336, 0.5469, 0.285], ["H", "2i", 0.3597, 0.2324, 0.1562], ["H", "2i", 0.3732, 0.2543, 0.398], ["H", "2i", 0.3829, 0.0621, 0.4441], ["H", "2i", 0.4127, 0.0674, 0.3214], ["H", "2i", 0.4571, 0.6513, 0.4182], ["H", "2i", 0.4943, 0.2039, 0.782], ["O", "2i", 0.0418, 0.507, 0.1864], ["O", "2i", 0.2272, 0.4748, 0.6977], ["O", "2i", 0.3692, 0.6403, 0.8195], ["N", "2i", 0.1393, 0.1737, 0.3895], ["N", "2i", 0.1666, 0.6081, 0.9639], ["Cl", "2i", 0.17, 0.0738, 0.8441]]}}, "values": {"formation_energy_eV_per_atom": -0.236, "energy_above_hull_meV_per_atom": 191, "cohesive_energy_eV_per_atom": 4.92, "band_gap_eV": 2.18, "gap_is_direct": false, "least_direct_gap_eV": 2.26, "density_g_per_cm3": 1.51, "volume_Å3_per_atom": 9.07, "magnetic_order": "none", "covalent_groups_of_non_metals_per_formula_unit": {"C9H11NO2": 1, "C7H6ClNO": 1}, "dimensions_of_bonding": 0, "is_polar": false, "nearest_neighbours_Å": {"H–N": 1.01, "H–O": 1.02, "C–H": 1.08, "C–O": 1.24, "C–N": 1.33, "C–C": 1.38, "C–Cl": 1.73}, "neighbours": {"C1": "1 N at 1.37 Å and 2 C at 1.41 Å", "C2 and C15": "3 C at 1.39 to 1.48 Å", "C3": "2 O at 1.24 and 1.31 Å (123° apart) and 1 C at 1.48 Å", "C4 and C12": "3 H at 1.09 to 1.10 Å and 1 N at 1.45 Å", "C5, C6, C7, C8, C9, C13, C14 and C16": "1 H at 1.08 Å and 2 C at 1.38 to 1.41 Å (C–C–C 118 to 121°)", "C10": "2 C at 1.39 Å (122° apart) and 1 Cl at 1.73 Å", "C11": "1 O at 1.25 Å, 1 N at 1.33 Å and 1 C at 1.48 Å", "H1, H2, H5, H6, H7, H8, H10, H11, H12, H13, H14, H15, H16 and H17": "1 C at 1.08 to 1.10 Å", "H3": "1 N at 1.02 Å, facing 1 O at 1.88 Å (N–H···O 171°)", "H4": "1 N at 1.01 Å, facing 1 O at 2.03 Å (N–H···O 157°)", "H9": "1 O at 1.02 Å, facing 1 O at 1.54 Å (O–H···O 169°)", "O1 and O3": "1 C at 1.24 to 1.25 Å", "O2": "1 H at 1.02 Å and 1 C at 1.31 Å", "N1": "3 C (1 at 1.37 and 2 at 1.45 Å)", "N2": "2 H at 1.01 and 1.02 Å (120° apart) and 1 C at 1.33 Å", "Cl": "1 C at 1.73 Å"}, "lowest_mixture_of_other_formulas": [{"formula": "C", "share_of_atoms": 0.385}, {"formula": "NH3·H2O", "space_group": "Pbca", "share_of_atoms": 0.179, "formation_energy_eV_per_atom": -0.675}, {"formula": "H2O", "space_group": "R-3", "share_of_atoms": 0.154, "formation_energy_eV_per_atom": -1.067, "structure_is_from": "the Materials Project"}, {"formula": "NH4Cl", "space_group": "P-43m", "share_of_atoms": 0.154, "formation_energy_eV_per_atom": -0.706, "structure_is_from": "the Materials Project"}, {"formula": "CH4", "space_group": "I-43m", "share_of_atoms": 0.128, "formation_energy_eV_per_atom": -0.258, "structure_is_from": "the Materials Project"}], "energy_above_that_mixture_meV_per_atom": 191}, "measured": ["Measured at 203 K: a = 7.173 Å, b = 8.369 Å, c = 12.997 Å, α = 88.64°, β = 80.88° and γ = 77.46° (Crystal Growth & Design, 2003; COD 4505662). The relaxed volume is 5.9% smaller. In the measured cell, the relaxed fractional coordinates put every atom but H within 0.12 Å of its measured place, and every H within 0.30 Å. A measured place of H is often rough, above all where it was found with X-rays, which hardly see H and put it too near the atom that it is bonded to."], "notes_on_the_results": {"notes": ["DFT reaches this structure both by itself and after a learned potential has taken the relaxation's first steps. No distortion of lower symmetry was looked for, except any that an order of spins or orbitals brings, so the crystal may be unstable against one.", "Its volume ends 6% smaller than in the measured structure from which it began. The calculation leaves out thermal and zero-point expansion.", "The strongest bonds, judged by their lengths, form separate C₉H₁₁O₂N and C₇H₆ONCl groups, and the shortest contact between those is H–O at 1.54 Å. Between atoms other than H it is O–O at 2.55 Å.", "No moments survive from a start with parallel spins.", "The band gap is indirect, from the zone-boundary point k = (0, 0, 0.5) to the zone-boundary point k = (0.5, 0.5, 0). The least direct gap lies at a point near k = (0.43, 0.37, 0.15). Here k is in the reciprocal axes of the conventional cell."]}, "run_times": {"relaxation_and_ground_state": ["The learned potential PET-MAD, first guess at the structure, which DFT may not use (78 atoms): 60 s on 4 vCPUs (AMD EPYC).", "r²SCAN+rVV10 single point, 2 runs (78 atoms, spin-polarised): 16 s (12 k-points) and 21 s (18 k-points) on 16 vCPUs (AMD EPYC).", "r²SCAN+rVV10 relaxation, 4 runs (78 atoms): from 15 s (18 k-points, 2 steps) to 43 s (12 k-points, 14 steps) on 16 vCPUs (AMD EPYC), summing to 1.9 min.", "r²SCAN+rVV10 single point with band energies, 3 runs (78 atoms, 18 k-points): from 9 s (bands at 15 k-points) to 90 s (bands at 61 k-points) on 16 vCPUs, summing to 2.2 min.", "Together these used 79 vCPU-minutes."]}}